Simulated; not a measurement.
{"formula": "ScFe4Zn", "space_group": "F-43m", "property": "electric field gradients and quadrupole couplings", "method": {"name": "r²SCAN", "program": "dft", "known_error": "In our tests on 74 crystals, none a known magnet or with a U, 83 quadrupole couplings lay typically 10% from the measured ones, but small ones can be far off, and in four salts with nearly degenerate d orbitals Fe's Mössbauer splittings were mostly 1.6 to 3 times too large."}, "notes": ["The gradients are for atoms at rest. Vzz is the tensor's principal value of largest size.", "The gradients are those of the magnetic state, whose order, uneven filling of the orbitals or slight distortion can give a site a gradient or an asymmetry that the structure's symmetry forbids. Where it makes a site's atoms differ, the largest is given.", "The remaining notes are on the crystal's structure and ground state.", "r²SCAN puts the magnetic metals Cr, Fe and Co too low in energy beside many of their compounds, so one that has been made can seem unstable, most of all where that element is among its competing phases.", "r²SCAN can give a metal moments that are too large, or that the real one lacks, and can choose the wrong order."], "values": {"sites": {"Sc": {"Vzz_1e21_V_per_m2": 0.0}, "Fe": {"Vzz_1e21_V_per_m2": -8.23, "asymmetry": 0.0, "Vzz_axis": "along ⟨111⟩"}, "Zn": {"Vzz_1e21_V_per_m2": 0.0}}}, "structure": {"cell": {"a": 6.929}, "sites": [["Sc", "4a", 0, 0, 0], ["Fe", "16e", 0.6256, 0.6256, 0.6256], ["Zn", "4c", 0.25, 0.25, 0.25]], "relaxed_in": "r²SCAN", "starting_structure": "a calculated one from the Alexandria database"}, "ground_state": {"method": "r²SCAN", "program": "dft", "energy_above_hull_meV_per_atom": 113, "magnetic_order": "ferromagnetic"}, "notes_on_the_results": {"notes": ["Among the atoms of Fe, Vzz lies along 4 different directions.", "By Löwdin's projections, Fe's d orbitals hold 6.82 electrons, and dxy + dx²−y² − (dxz + dyz)/2 − dz² is −0.08, with z along the axis of Vzz. These counts move charge from anions to cations, so they compare only between sites with like neighbours, and to about 0.03 electron. A positive imbalance makes Vzz more positive, but uneven p orbitals, which aren't counted, often outweigh it."]}, "run_times": {"this_property": ["r²SCAN single point with electric field gradients (6 atoms, 17×17×17 k-mesh, spin-polarised): 33 s on 16 vCPUs (AMD EPYC).", "r²SCAN single point with electric field gradients (6 atoms, 13×13×13 k-mesh, spin-polarised): 63 s on 4 vCPUs (Intel Xeon).", "r²SCAN single point (6 atoms, 1,024 k-points, spin-polarised): 37 s on 4 vCPUs (AMD EPYC).", "Together these used 15 vCPU-minutes."]}}